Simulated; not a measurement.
{"formula": "Ti2Pt2Cu2InAl", "space_group": "P-4m2", "property": "optical response and colour of a metal", "method": {"name": "r²SCAN", "program": "dft", "known_error": "In our tests on 21 metals, its reflectance near 633 nm missed the measured one by 4 percentage points in the median, but by 19 to 28 in copper, TiN and AuAl₂, and in an earlier test by 38 in VN."}, "notes": ["The spectrum is that of independent particles, without local fields or spin–orbit coupling. The free electrons' damping isn't calculated, but taken as 0.1 eV. The transitions between bands are smeared by 0.1 eV, and their lifetimes, which would smooth peaks and dips, are left out.", "A reflectance is a flat surface's at normal incidence, and the colour is that of its mirror reflection in daylight. They and ε are means over polarisations. The film is free-standing and has that mean ε, and the sunlight is AM1.5G. The sphere is far smaller than the wavelength, and a value for a range is a mean over photon energy. The dip is the lowest clear local minimum from 390 to 750 nm, and its place is only rough.", "r²SCAN puts the filled d bands of Cu too high, so any transitions from them begin too low, in a true metal by some tenths of an eV.", "The lowest plasmon is taken as the first energy at which ε₁ rises through zero with an ε₂ under 2, or under 5 if that zero is sharp. The strongest peak of energy loss can lie far higher. Over 8 eV ε₁ often grazes zero, so the plasmon can be many eV wide, and another zero could have counted. Its energy hasn't been tested against measurement."], "structure": {"cell": {"a": 4.341, "c": 6.388}, "sites": [["Ti", "1a", 0, 0, 0], ["Ti", "1c", 0.5, 0.5, 0.5], ["Pt", "2g", 0, 0.5, 0.271], ["Cu", "2g", 0, 0.5, 0.7305], ["In", "1b", 0.5, 0.5, 0], ["Al", "1d", 0, 0, 0.5]], "relaxed_in": "r²SCAN", "starting_structure": "a calculated one from the Open Quantum Materials Database"}, "values": {"unscreened_plasma_energy_of_free_electrons_eV": 2.25, "least_unscreened_plasma_energy_over_polarisations_eV": 1.98, "polarisation_of_plasmon_and_onset": "across c", "lowest_plasmon_eV": 14.35, "interband_onset_eV": null, "reflectance_percent": {"450 nm": 38, "550 nm": 45, "633 nm": 50, "650 nm": 51}, "permittivity_at_633_nm": {"ε1": 3.2, "ε2": 19}, "dip_in_reflectance": {"wavelength_nm": 440, "reflectance_percent": 37}, "interband_ε2": {"0.5 eV": 1.7, "0.75 eV": 3.0, "1 eV": 35, "1.25 eV": 43, "1.5 eV": 31, "2 eV": 19, "3 eV": 12, "5 eV": 13}, "colour_CIELAB": {"L*": 74, "a*": 2, "b*": 7, "C*": 7}, "sunlight_absorbed_by_an_opaque_piece_percent": 48, "daylight_through_a_10_nm_film_percent": 28, "width_of_hyperbolic_range_eV": 0.0, "absorption_of_a_small_sphere_in_water_um2_per_um3": {"400 to 700 nm": 13, "700 to 1350 nm": 3.7}, "mean_interband_ε2_from_800_to_2500_nm": 25}, "ground_state": {"method": "r²SCAN", "program": "dft", "energy_above_hull_meV_per_atom": 6, "magnetic_order": "none"}, "notes_on_the_results": {"notes": ["The free electrons' plasma energy is 2.25 eV (2.4 across c and 2.0 along c). The plasmon is given for light polarised across c, where the crystal conducts best. That polarisation's ε₁ first rises through zero at 0.43 eV, but with an ε₂ of 10 that is too damped to count as a plasmon. The lowest zero that is sharp, or has little loss, is the plasmon at 14.35 eV.", "Up to 8 eV, the mean ε₂ of the transitions between bands has local peaks of 48 at 1.2 eV and 18 at 3.5 eV. For light polarised across c, the ε₂ of the transitions between bands is already over 1 at 0.3 eV, the lowest energy that is looked at, so no onset is given. A clear window, in which it stays under 1 just above the plasmon, is looked for only where the plasmon lies under 5 eV.", "At 633 nm, depending on the polarisation, it reflects 51% across c and 49% along c, a contrast of 2 points.", "Between 0.5 and 5 eV, a small sphere of it in water absorbs with its most prominent peak at 2.72 eV, where its cross-section for each volume is 17 μm² per μm³ and ε is 4.0 + 11i for the polarisation that absorbs most. By 5 eV that cross-section has risen further, to 37. The sphere's plasmon needs ε₁ near −3.5 and a small ε₂.", "From 1.49 eV to 1.61 eV, ε₁ is negative for one polarisation and positive for another, and that is the widest of several such stretches. But to count as hyperbolic it has to be larger in size than ε₂ in both, and no such range is 0.05 eV wide. Within that stretch it comes nearest at 1.56 eV, where ε is 4.9 + 27i across c and −0.83 + 29i along c."]}, "run_times": {"this_property": ["r²SCAN single point with independent-particle optics (8 atoms, 490 k-points, 245-point k-mesh for the optics, 117 bands, k·p interpolation between the k-points): 83 s on 4 vCPUs (AMD EPYC)."]}}